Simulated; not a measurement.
{"formula": "YAu3", "space_group": "Pm-3n", "property": "Mössbauer parameters", "of": {"nucleus": "197Au"}, "method": {"name": "r²SCAN", "program": "dft", "known_error": "Those of linear gold(I) were 11 to 38% too small, and those of square-planar gold(III) up to 1.9 mm/s off, most of all where the measured one is near zero."}, "notes": ["Spin–orbit coupling is left out, which can move the gradients at and beside Au. In our tests it moved some heavy elements' by next to nothing, and Bi's in Bi₂Se₃ by over half.", "The line was fitted to shifts from −1.47 to +2.45 mm/s, so one outside that range may be further off."], "values": {"sites": {"Au": {"isomer_shift_mm_per_s": null, "quadrupole_splitting_mm_per_s": -2.61, "Vzz_1e21_V_per_m2": -24.6, "asymmetry": 0, "Vzz_axis": "along ⟨100⟩ (towards a neighbouring Au)"}}}, "structure": {"cell": {"a": 5.427}, "sites": [["Y", "2a", 0, 0, 0], ["Au", "6c", 0.25, 0, 0.5]], "relaxed_in": "r²SCAN", "starting_structure": "a calculated one from the Alexandria database"}, "ground_state": {"method": "r²SCAN", "program": "dft", "energy_above_hull_meV_per_atom": 23, "magnetic_order": "none"}, "notes_on_the_results": {"notes": ["The parameters are for atoms at rest. Velocities are for the γ ray of 77.3 keV. The splitting has the sign of eQVzz, for the ground level's tabulated quadrupole moment Q of +547 mb (Stone, IAEA, INDC(NDS)-0833, 2021).", "At Au the isomer shift comes out as +3.66 mm/s.", "By Löwdin's projections in the DFT code, Au's d orbitals hold 9.66 electrons, and dxy + dx²−y² − (dxz + dyz)/2 − dz² is +0.04, with z along the axis of Vzz. These counts move charge from anions to cations, so they compare only between sites with like neighbours, and to about 0.03 electron. A positive imbalance makes Vzz more positive, but uneven p orbitals, which aren't counted, often outweigh it.", "The isomer shift is against a source in Pt, from the density at the nucleus by a straight line that is fitted to the measured shifts of 12 sites. It misses those by nearly a fifth of their range, so the shift isn't given as a value.", "The remaining notes are on the crystal's structure and ground state.", "The crystal lies 23 meV per atom above another structure of this formula, one from the Materials Project in space group Pmmn."]}, "run_times": {"this_property": ["r²SCAN single point with electric field gradients (8 atoms, 2,916 k-points): 41 s on 4 vCPUs (Intel Xeon).", "r²SCAN single point with electric field gradients on a coarser k-mesh as a check (8 atoms, 1,372 k-points): 22 s on 4 vCPUs (Intel Xeon).", "r²SCAN single point (8 atoms, 9×9×9 k-mesh): 17 s on 4 vCPUs (Intel Xeon).", "Together these used 5.3 vCPU-minutes."]}}